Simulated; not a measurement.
{"material": "amorphous Ni₈₂P₁₃Al₅", "nominal_atomic_percent": {"Al": 5.0, "Ni": 82.0, "P": 13.0}, "how_its_cells_were_made": "The learned potential PET-MAD-S 1.6 cooled 6 melts of about 100 atoms (starting temperature 1500 to 1700 K) at 17 to 19 K/ps, with its pressure corrected to DFT's, to 45% of their starting temperature, and then to 300 K in a few ps. VASP, in r²SCAN at one k-point, with collinear spin from a ferromagnetic start, then relaxed each glass's atoms and volume at 0 K. So fast a quench leaves more disorder than a real glass has, and the composition may really crystallise or unmix.", "cell": "Number 6 of 6. One cell's values scatter about the glass's.", "atoms_in_the_cell": {"Al": 5, "Ni": 82, "P": 13}, "structure": {"method": "A learned potential's quench, relaxed in r²SCAN by VASP.", "cubic_cell_side_angstrom": 10.301, "positions_angstrom": {"Al": [[7.6, 5.44, 5.27], [0.03, 9.25, 3.56], [6.55, 8.81, 4.76], [1.63, 0.23, 8.06], [4.86, 0.51, 6.09]], "Ni": [[10.3, 7.03, 2.19], [3.87, 7.03, 0.77], [5.75, 4.52, 3.63], [9.5, 6.4, 6.49], [6.0, 5.28, 7.3], [5.93, 5.77, 1.05], [2.92, 0.62, 4.43], [5.72, 8.72, 2.34], [2.81, 9.53, 6.33], [1.33, 4.92, 3.03], [1.41, 2.66, 4.39], [4.96, 8.44, 6.65], [8.23, 6.33, 0.86], [8.59, 2.07, 8.82], [2.53, 4.38, 7.79], [3.69, 4.84, 2.06], [8.41, 4.29, 9.95], [4.56, 2.94, 7.53], [7.14, 7.34, 6.64], [4.65, 2.42, 4.69], [6.39, 2.26, 3.03], [7.08, 6.64, 3.04], [6.42, 3.42, 5.97], [5.2, 0.32, 3.74], [2.65, 0.73, 0.39], [8.19, 7.32, 8.82], [4.81, 1.99, 9.7], [4.04, 0.37, 8.24], [4.24, 4.47, 5.76], [0.57, 2.45, 7.19], [0.31, 1.1, 9.83], [2.22, 7.74, 2.59], [0.51, 8.62, 6.06], [6.57, 1.7, 7.5], [8.41, 4.3, 7.47], [9.23, 5.39, 3.47], [4.58, 9.46, 0.13], [0.26, 8.51, 8.63], [2.77, 1.88, 6.45], [6.6, 0.41, 9.45], [3.79, 6.42, 6.88], [1.45, 7.13, 0.08], [6.66, 8.23, 0.14], [0.36, 3.56, 9.26], [4.47, 4.63, 9.54], [9.33, 0.82, 1.72], [2.13, 4.8, 0.11], [1.35, 2.68, 1.18], [2.49, 2.34, 8.94], [0.61, 9.36, 1.11], [3.45, 2.2, 2.57], [9.56, 0.26, 7.64], [3.25, 6.15, 4.11], [8.74, 7.63, 4.44], [1.25, 0.86, 2.78], [10.06, 5.89, 9.09], [2.98, 8.42, 8.74], [8.75, 9.91, 5.41], [6.49, 3.46, 8.98], [9.89, 3.19, 2.76], [7.99, 3.31, 4.24], [9.49, 1.43, 4.15], [3.38, 9.93, 2.37], [8.66, 2.1, 6.36], [7.64, 0.07, 3.28], [8.43, 8.51, 2.0], [6.92, 1.21, 5.15], [5.31, 0.91, 1.44], [0.81, 0.62, 5.59], [4.06, 8.53, 4.26], [10.24, 4.89, 1.08], [1.8, 4.88, 5.59], [9.9, 3.98, 5.36], [7.69, 4.23, 2.04], [5.16, 6.98, 8.88], [7.12, 9.76, 7.2], [5.47, 6.57, 5.07], [7.39, 2.1, 0.71], [8.8, 9.73, 9.94], [5.5, 3.43, 1.22], [1.47, 6.71, 7.44], [0.75, 6.83, 4.44]], "P": [[2.63, 8.83, 0.66], [2.45, 7.56, 5.57], [9.65, 7.76, 0.19], [6.81, 5.63, 9.33], [4.88, 6.75, 2.83], [3.41, 3.1, 0.56], [3.02, 6.2, 8.99], [3.13, 3.9, 3.99], [7.23, 10.17, 1.17], [8.94, 8.47, 7.1], [0.35, 4.69, 7.32], [5.57, 9.05, 8.57], [9.49, 2.71, 0.65]]}}, "density": {"method": "The volume that VASP's r²SCAN gave after the learned potential's quench.", "known_error": "Against 31 measured amorphous metals it was 3% high on average, and its root-mean-square error in a change was 9%.", "g_per_cm3": 8.13}}